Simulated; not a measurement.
{"formula": "Rb3FeS3", "space_group": "Cmce", "property": "magnetic ground state among collinear orders", "method": {"name": "r²SCAN+rVV10", "program": "dft", "known_error": "On insulators without a U in our tests, it told rightly whether a magnet has a net moment or is an antiferromagnet in 124 of 135, missed measured ordered moments by 0.4 μB on average, and gave an order to 9 of 22 that really have none. Its competing phases and elements may have used any of our builds. Put on one zero, their energies agreed within 0.13 meV per atom in nine of ten, but about one magnetic run in fifty ended in another state."}, "notes": ["The moments are spins alone, and a site's is that within a sphere whose radius is about 0.4 of its atom's shortest bond.", "A label such as S2 counts that element's sites, in the structure's order.", "Without a U, the gap in r²SCAN+rVV10 of a compound with moments on an open d shell can be several times too narrow."], "caution": "Some of these results are doubtful; see the notes after them.", "structure": {"cell": {"a": 18.753, "b": 6.902, "c": 12.905}, "sites": [["Rb", "8f", 0, 0.1318, 0.1835], ["Rb", "16g", 0.1774, 0.1479, 0.8745], ["Fe", "8d", 0.4215, 0, 0], ["S", "8f", 0, 0.2199, 0.4326], ["S", "16g", 0.1465, 0.142, 0.6217]], "relaxed_in": "r²SCAN+rVV10", "starting_structure": "a calculated one from the Materials Project"}, "values": {"magnetic_order": "antiferromagnetic", "kind_of_order_is_decided_in_this_method": true, "net_moment_μB_per_formula_unit": 0.0, "site_moments_μB": {"Fe": [3.5, -3.5], "S2": [0.15, -0.15]}, "list_of_orders": [{"order": "the ground state's order (spins opposed in all of the Fe–Fe pairs at 3.14 Å, none at 6.90 Å, none at 7.23 Å and all at 7.33 Å)", "energy_meV_per_magnetic_atom": -147}, {"order": "spins opposed in all of the Fe–Fe pairs at 3.14 Å, none at 6.90 Å, all at 7.23 Å and all at 7.33 Å", "energy_meV_per_magnetic_atom": -146}, {"order": "spins opposed in all of the Fe–Fe pairs at 3.14 Å, none at 6.90 Å, none at 7.23 Å and half at 7.33 Å", "energy_meV_per_magnetic_atom": -146}, {"order": "spins opposed in all of the Fe–Fe pairs at 3.14 Å, none at 6.90 Å, all at 7.23 Å and half at 7.33 Å", "energy_meV_per_magnetic_atom": -146}, {"order": "parallel spins", "energy_meV_per_magnetic_atom": 0}]}, "ground_state": {"method": "r²SCAN+rVV10", "program": "dft", "energy_above_hull_meV_per_atom": 0}, "notes_on_the_results": {"notes": ["By their coarse meshes of k-points, the list's energies can be several meV off.", "Spins are opposed in all of the Fe–Fe pairs at 2.94 Å. The spins form (101) layers 1.7 to 3.6 Å apart, two up and two down.", "This is the lowest state found from 16 collinear starts. The list's distances and energies, per Fe, are from rougher runs with fewer k-points, on the structure relaxed from parallel spins. With the two compared states relaxed and with the full k-points, this state lies 177 meV per Fe below parallel spins. The list leaves out further states, from −146 up."]}}